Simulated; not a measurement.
{"formula": "Rb2Li2SiO4", "space_group": "P-1", "property": "point defect", "of": {"defect": "Si on Li's site", "site": ["Li", "2i", 0.4287, 0.1857, 0.4387]}, "method": {"name": "HSE06 supercell at one k-point, with the atoms held where r²SCAN left them after a search in PBEsol, and corrected for its size", "program": "VASP 6.6.1, with our DFT code for the band gap and the permittivities, and pydefect 0.10.1 for the correction"}, "notes": ["Charges from +3 to +1 were calculated, in a supercell of 72 atoms whose images lie 10.3 Å apart. There, at one mean-value k-point, away from Γ, VASP relaxed twelve defect structures with PBEsol, and then, with r²SCAN, the best at each charge that the defect held. A relaxation stops, often at its first step in the second functional, once it is predicted to gain under 4 meV more in the first or 8 meV in the second, and that gain is counted. One that runs out of steps may have up to 50 meV left. The size correction (after Kumagai and Oba) uses a static permittivity of 7.0 to 9.9 by axis. Of two sites it is on the one that is lowest at a charge of +3, by 0.23 eV in PBEsol. Its other charges were started only there, and on another site its levels may differ.", "Only the nearest neighbours are listed, so longer bonds may be left out.", "The remaining notes are on the crystal's structure and ground state.", "The gap in r²SCAN is typically 20 to 30% too narrow, by our tests."], "caution": "Some of these results are doubtful; see the notes after them.", "values": {"host_band_gap_eV": 5.73, "stable_charges": null, "transition_levels": [{"charges": "+3/+1", "above_valence_band_eV": 2.52, "below_conduction_band_eV": 3.21}, {"charges": "+1/0", "above_valence_band_eV": null, "below_conduction_band_eV": null}]}, "structure": {"cell": {"a": 5.458, "b": 5.634, "c": 8.672, "alpha": 83.65, "beta": 74.92, "gamma": 85.94}, "sites": [["Rb", "2i", 0.025, 0.1521, 0.2651], ["Rb", "2i", 0.2911, 0.7256, 0.0205], ["Li", "2i", 0.1971, 0.593, 0.4197], ["Li", "2i", 0.4287, 0.1857, 0.4387], ["Si", "2i", 0.3535, 0.3137, 0.72], ["O", "2i", 0.1398, 0.3581, 0.6128], ["O", "2i", 0.2298, 0.2057, 0.9023], ["O", "2i", 0.4196, 0.8663, 0.3807], ["O", "2i", 0.4994, 0.5598, 0.7191]], "relaxed_in": "r²SCAN", "starting_structure": "a calculated one from the Materials Project"}, "ground_state": {"method": "r²SCAN", "program": "our DFT code", "energy_above_hull_meV_per_atom": 0, "magnetic_order": "none"}, "notes_on_the_results": {"notes": ["VASP then ran HSE06 on three of the defect's structures and on the perfect cell, with the atoms held. Those are the states that were stable in r²SCAN or might become so, and the hybrid hasn't tested any other charge. The valence-band top is the perfect cell's highest level, moved by r²SCAN's step from its k-point to the true top, and the gap of 5.7 eV is HSE06's by our DFT code.", "The study in r²SCAN has these doubts. No charge more negative than +1 was calculated. The defect may rearrange again to take more carriers, so which of those are stable isn't known. The hybrid ran only on its structures, so a level beside a charge of 0 isn't settled here either.", "As the Fermi level rises through the gap, the defect's charge seems to go from +3 to +1, then 0. (+3/+1) lies 2.52 eV above the valence-band top and 3.21 eV below the conduction-band bottom. It takes more than one electron at once (negative U), and there the charge +2 lies 0.28 eV higher. (+1/0) isn't settled: at a charge of 0, its electron might trap itself in so polar a crystal, and no distortion that would trap it was calculated. It isn't known whether the defect can turn negative.", "Counting from the valence-band top, the study from r²SCAN's energies, in the same gap, has (+3/+1) at 2.48 eV; (+1/0) not settled. Not all of that study's levels are settled.", "At a charge of +3, it has 4 O at 1.61 to 1.68 Å, where Li had 4 O at 1.86 to 2.14 Å. At a charge of +1, it has 3 O at 1.72 to 1.75 Å, where Li had 4 O at 1.86 to 2.14 Å (of which 1 O is now 2.69 Å away), and lies 0.4 Å off the site.", "HSE06 often makes so wide a gap too narrow, by a few tenths of an eV or, in the widest, by over 2 eV, so levels may lie further from one edge or both than is given, and one just inside the true gap may be missed."], "on_the_method": {"known_error": "This sort of defect wasn't checked systematically, but donors' levels deeper than 0.1 eV were 0.3 eV from measured ones on average, and anion vacancies' 0.5 eV."}}, "run_times": {"this_property": ["Our DFT code, r²SCAN single point (18 atoms, 36 k-points): 9 s on 4 vCPUs (Intel Xeon).", "Our DFT code, HSE06 single point with band energies (18 atoms, 24 k-points, bands at 1 k-point): 49 s on 16 vCPUs (AMD EPYC).", "Our DFT code, r²SCAN single point with band energies (18 atoms, 84 k-points, bands at 4 k-points): 8 s on 16 vCPUs (Intel Xeon).", "Our DFT code, r²SCAN DFPT Γ-point phonons, permittivity and Born charges with their ground state (18 atoms, 36 k-points, further k-points of its own for the field's response): 1.7 min on 4 vCPUs (Intel Xeon 6975P-C).", "pydefect, finite-size charge corrections, 18 runs: 2 to 3 s each on 4 vCPUs, summing to 44 s.", "Its runs, timed or not, include those on the perfect crystal, and the semilocal search for the defect's structures."]}}